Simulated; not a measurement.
{"material": "YPb₃ on ZnO(0001)", "family": "contacts to zinc oxide and gallium oxide", "design": {"semiconductor": "ZnO", "face": "(0001)", "contact": "YPb3"}, "name": "YPb₃ on ZnO(0001)", "semiconductor": "ZnO", "semiconductor_face": "(0001)", "contact": "YPb3", "contact_structure": "relaxed from COD 1522335", "contact_space_group": "Pm-3m", "spin": "none, so any magnetic order is left out", "terminating_element": null, "segregated_element": null, "method": "Periodic cells of alternating semiconductor and contact, each with two interfaces and its own orientation of the contact, which takes the strain. The learned potential PET-MAD chose each cell's endings and arrangement. Our DFT code then relaxed all but the semiconductor's middle in r²SCAN (PAW, 480 eV). A barrier joins r²SCAN's Fermi level to the bulk's HSE06 band edges through the electrostatic potential in that middle, with spin–orbit coupling in the valence edge. It is the named face's, and the interface energy is the mean of that face's and the opposite one's. The interface energy is against the bulk semiconductor and the strained contact, whose strain energy is the learned potential's, at the chemical potentials given, which are in the middle of any range that is left free, and against the pure element for any added atoms. That with no reservoir has each cell at the potentials that favour it least, of those that the two crystals allow. A relaxation has settled once its forces are under 0.12 eV/Å and the next step promises under 0.03 eV, or once they are under 0.35 eV/Å and two steps have gained under 0.03 eV.", "check_against_measurements": {"summary": "This method failed its comparison with measurements on such contacts. Against published electron barriers of 28 contacts on ZnO and β-Ga₂O₃, it was 0.57 eV off (root mean square), and 0.28 eV too low on average. The difference between two contacts was 0.75 eV off, which is worse than the 0.25 eV of predicting none, as it makes barriers vary with the metal far more than measured ones do. Compounds and interface energies are unchecked. That comparison came before the search was made to favour stoichiometric faces, and a rerun of most of its cases was still worse than predicting none. The calculated gaps of ZnO and β-Ga₂O₃ are only 2.50 and 4.19 eV, against a measured 3.35 (as quoted in Allen's thesis, University of Canterbury, 2008) and 4.88 (as quoted by Mock et al., Physical Review B 96, 245205, 2017), so hole barriers are probably too low. So these values are this method's, and aren't known to be a real contact's.", "properties": {}}, "notes": ["on this polar face the barrier is rough, as the potential's slope in the semiconductor's middle is followed in a straight line to the face", "every interface is clean and at 0 K; the search lets the outer 3 to 4 Å of each crystal mix, which for a reactive metal can take up most or all of the contact, as that may be only 11 Å thick", "the search is short and can miss the lowest arrangement, and the barriers have no image lowering or band bending", "the k-mesh is shifted to leave out the zone's centre, so states at a band's very edge aren't sampled; a negative barrier means that the Fermi level lies in the band, and its size is rough", "VASP supplied the band edges' small steps from the k-mesh to the true extrema, and the spin–orbit shift", "in choosing the cells, any more or less O than a stoichiometric face has was priced at whichever end of the semiconductor's range of chemical potentials favours it least", "the search could add or remove outer atoms, so the element that meets the contact needn't be the one that usually ends this face"], "caution": "Some of these results are doubtful; see the notes after them.", "electron_barrier_eV": -0.93, "hole_barrier_eV": 3.43, "hse06_band_gap_eV": 2.5, "interface_energy_J_per_m2": -2.14, "interface_energy_with_no_reservoir_J_per_m2": -0.68, "values_are": "means over the cells", "cells_without_a_result": 0, "barrier_standard_error_eV": 0.27, "barrier_standard_error_is": "from the 0.27 eV by which such a contact's cells usually scatter", "chemical_potentials_against_the_elements_eV": {"Zn": -1.64, "O": -1.64, "Y": -0.75, "Pb": -0.25}, "cells": [{"contact_face": "(111)", "contact_strains_percent": [-5.8, -5.8], "area_angstrom2": 36.3, "formula": "O38Pb14Y7Zn35", "electron_barrier_eV": -0.93, "hole_barrier_eV": 3.43, "interface_energy_J_per_m2": -2.14, "rough_electron_barrier_at_the_opposite_face_eV": 0.45, "depth_of_the_deepest_atom_whose_bonding_differs_from_the_bulks_angstrom": 5.4, "k_mesh": [6, 6, 1], "largest_force_eV_per_angstrom": 0.096, "relaxation_settled": true, "thickest_mixed_layer_angstrom": 3.1, "contact_atoms": 21, "contact_atoms_over_3.6_angstrom_from_the_semiconductors": 11, "structure_from_the_learned_potential": {"lattice_angstrom": [[6.478, 0.0, 0.0], [-3.239, 5.61, 0.0], [-0.349, -1.035, 40.803]], "species": ["Pb", "Y", "Pb", "Pb", "Pb", "Pb", "Zn", "O", "Y", "Y", "O", "O", "O", "O", "Zn", "Zn", "Zn", "O", "O", "O", "O", "Zn", "Zn", "Zn", "Zn", "O", "O", "O", "O", "Zn", "Zn", "Zn", "Zn", "O", "O", "O", "O", "Zn", "Zn", "Zn", "Zn", "O", "O", "O", "O", "Zn", "Zn", "Zn", "Zn", "O", "O", "O", "O", "Zn", "Zn", "Zn", "Zn", "O", "O", "O", "O", "Zn", "Zn", "Zn", "Zn", "Zn", "Zn", "O", "O", "O", "O", "Zn", "Zn", "Zn", "Zn", "O", "O", "O", "O", "Y", "Y", "O", "Zn", "Pb", "Pb", "Pb", "Pb", "Y", "Pb", "Pb", "Pb", "Y", "Pb", "Pb"], "cartesian_positions_angstrom": [[-2.49, 4.542, -17.187], [0.756, 4.52, -17.394], [-0.821, 1.704, -17.159], [2.415, 1.735, -16.507], [-0.803, 3.894, -14.433], [4.545, 0.67, -14.277], [1.095, 0.759, -13.944], [1.099, 2.309, -12.852], [2.88, 3.482, -12.333], [0.077, 1.903, -10.874], [3.178, 5.352, -11.029], [4.611, 2.861, -11.009], [-0.026, 5.595, -10.685], [1.885, 2.973, -10.435], [-1.619, 4.668, -10.14], [1.563, 4.834, -9.921], [3.328, 1.737, -9.91], [-0.011, 1.86, -8.403], [-1.644, 4.658, -8.178], [1.607, 4.713, -8.01], [3.26, 1.845, -8.002], [1.57, 2.782, -7.566], [-1.549, 2.783, -7.521], [0.019, 0.068, -7.52], [-0.059, 5.576, -7.414], [0.007, 0.017, -5.556], [4.875, 2.804, -5.557], [-0.012, 5.605, -5.473], [1.607, 2.801, -5.576], [1.631, 4.666, -4.913], [3.235, 1.886, -4.914], [-1.638, 4.664, -4.891], [0.008, 1.875, -4.889], [1.619, 4.675, -2.929], [3.239, 1.87, -2.929], [-1.619, 4.675, -2.929], [0.0, 1.87, -2.929], [0.0, 0.0, -2.296], [4.858, 2.805, -2.296], [0.0, 5.61, -2.296], [1.619, 2.805, -2.296], [0.0, 0.0, -0.316], [4.858, 2.805, -0.316], [0.0, 5.61, -0.316], [1.619, 2.805, -0.316], [1.619, 4.675, 0.316], [3.239, 1.87, 0.316], [-1.619, 4.675, 0.316], [0.0, 1.87, 0.316], [1.619, 4.675, 2.296], [3.239, 1.87, 2.296], [-1.619, 4.675, 2.296], [0.0, 1.87, 2.296], [0.0, 0.0, 2.929], [4.858, 2.805, 2.929], [0.0, 5.61, 2.929], [1.619, 2.805, 2.929], [0.0, 0.007, 4.923], [4.838, 2.828, 4.896], [-0.004, 5.568, 4.984], [1.63, 2.831, 4.919], [1.655, 4.701, 5.622], [3.238, 1.845, 5.299], [-1.66, 4.683, 5.615], [-0.014, 1.877, 5.664], [1.461, 2.428, 7.668], [5.047, 2.362, 7.697], [1.649, 4.431, 7.641], [-1.652, 4.38, 7.615], [3.236, 1.643, 8.227], [0.065, 1.57, 8.775], [-0.022, 5.187, 8.323], [3.261, 5.19, 8.492], [3.06, 1.608, 10.23], [0.239, 1.508, 10.672], [3.033, -0.458, 10.352], [0.113, -0.537, 10.573], [4.799, 1.751, 11.227], [1.745, 2.585, 11.278], [-1.613, 3.889, 11.618], [4.735, -0.551, 11.715], [0.066, 3.992, 12.943], [1.178, 2.398, 13.278], [3.319, 3.81, 14.663], [2.438, 0.269, 14.671], [-0.936, 1.201, 14.824], [1.995, 2.567, 17.343], [0.408, -0.254, 17.732], [-1.219, 2.586, 17.768], [3.654, -0.241, 17.747], [0.396, 1.633, 20.563], [3.616, 1.617, 20.761], [2.006, 4.426, 20.569], [-1.262, 4.453, 20.733]]}, "structure_relaxed_in_r2scan": {"lattice_angstrom": [[6.478, 0.0, 0.0], [-3.239, 5.61, 0.0], [-0.488, -0.942, 40.932]], "species": ["Pb", "Y", "Pb", "Pb", "Pb", "Pb", "Zn", "O", "Y", "Y", "O", "O", "O", "O", "Zn", "Zn", "Zn", "O", "O", "O", "O", "Zn", "Zn", "Zn", "Zn", "O", "O", "O", "O", "Zn", "Zn", "Zn", "Zn", "O", "O", "O", "O", "Zn", "Zn", "Zn", "Zn", "O", "O", "O", "O", "Zn", "Zn", "Zn", "Zn", "O", "O", "O", "O", "Zn", "Zn", "Zn", "Zn", "O", "O", "O", "O", "Zn", "Zn", "Zn", "Zn", "Zn", "Zn", "O", "O", "O", "O", "Zn", "Zn", "Zn", "Zn", "O", "O", "O", "O", "Y", "Y", "O", "Zn", "Pb", "Pb", "Pb", "Pb", "Y", "Pb", "Pb", "Pb", "Y", "Pb", "Pb"], "cartesian_positions_angstrom": [[-2.544, 4.391, -17.327], [0.673, 4.389, -17.398], [-0.912, 1.544, -17.059], [2.368, 1.58, -16.582], [-0.898, 4.116, -14.534], [4.541, 0.831, -14.122], [0.966, 0.823, -14.002], [1.137, 2.32, -12.846], [2.901, 3.5, -12.366], [0.091, 1.921, -10.922], [3.188, 5.37, -10.999], [4.62, 2.875, -10.983], [-0.024, 5.597, -10.606], [1.895, 2.982, -10.432], [-1.628, 4.672, -10.124], [1.586, 4.834, -9.917], [3.334, 1.762, -9.913], [-0.001, 1.867, -8.381], [-1.646, 4.659, -8.145], [1.62, 4.716, -7.986], [3.268, 1.854, -7.985], [1.58, 2.787, -7.575], [-1.54, 2.783, -7.519], [0.024, 0.078, -7.515], [-0.049, 5.582, -7.432], [0.008, 0.02, -5.537], [4.877, 2.805, -5.54], [-0.012, 5.606, -5.47], [1.61, 2.803, -5.566], [1.63, 4.669, -4.924], [3.236, 1.887, -4.925], [-1.636, 4.667, -4.899], [0.012, 1.88, -4.894], [1.619, 4.675, -2.929], [3.239, 1.87, -2.929], [-1.619, 4.675, -2.929], [0.0, 1.87, -2.929], [0.0, 0.0, -2.296], [4.858, 2.805, -2.296], [0.0, 5.61, -2.296], [1.619, 2.805, -2.296], [0.0, 0.0, -0.316], [4.858, 2.805, -0.316], [0.0, 5.61, -0.316], [1.619, 2.805, -0.316], [1.619, 4.675, 0.316], [3.239, 1.87, 0.316], [-1.619, 4.675, 0.316], [0.0, 1.87, 0.316], [1.619, 4.675, 2.296], [3.239, 1.87, 2.296], [-1.619, 4.675, 2.296], [0.0, 1.87, 2.296], [0.0, 0.0, 2.929], [4.858, 2.805, 2.929], [0.0, 5.61, 2.929], [1.619, 2.805, 2.929], [0.002, 0.004, 4.922], [4.835, 2.821, 4.89], [-0.0, 5.566, 4.974], [1.636, 2.83, 4.904], [1.656, 4.691, 5.637], [3.236, 1.838, 5.32], [-1.656, 4.672, 5.627], [-0.008, 1.87, 5.645], [1.489, 2.432, 7.683], [5.036, 2.371, 7.725], [1.656, 4.432, 7.651], [-1.644, 4.379, 7.618], [3.242, 1.646, 8.262], [0.072, 1.561, 8.734], [-0.015, 5.193, 8.353], [3.273, 5.178, 8.518], [3.064, 1.615, 10.267], [0.261, 1.505, 10.649], [3.048, -0.445, 10.361], [0.141, -0.54, 10.578], [4.824, 1.772, 11.195], [1.733, 2.603, 11.266], [-1.587, 3.883, 11.655], [4.753, -0.546, 11.712], [0.092, 4.017, 12.961], [1.228, 2.413, 13.307], [3.454, 3.829, 14.757], [2.65, 0.335, 14.744], [-0.846, 1.12, 14.741], [2.016, 2.57, 17.66], [0.407, -0.258, 17.668], [-1.176, 2.592, 17.527], [3.641, -0.207, 17.908], [0.228, 1.7, 20.57], [3.454, 1.69, 20.823], [1.829, 4.512, 20.746], [-1.434, 4.499, 20.769]]}}], "notes_on_the_results": {"notes": ["in cell 1 one or more of the contact's atoms have at least four O neighbours, as in their oxide, which the mixed layer's thickness can miss; the barrier is that of this reacted interface", "in cell 1 the two interfaces together hold much more O than the semiconductor's formula gives, as the search could add and remove atoms; a real contact with less O to draw on could have another barrier", "at electron barriers under 0.37 eV the Fermi level is inside r²SCAN's own conduction band, whose electrons may hold the barrier up", "in its cell the two crystals have mixed, so the interface isn't abrupt: the barrier there is that of the mixed layer found, and not of the contact's own crystal and face, and the interface energy includes the heat of that reaction, as far as this thin cell and short search let it go", "the search could add or remove atoms at the chemical potentials given, as if from a reservoir, and the interface energy includes what that gained; had the two crystals been their only source, with pure elements left over, the same cells would give −0.68 J/m², or less if those elements reacted in turn"]}, "run_times": ["structure search with the learned potential PET-MAD (94 atoms): 550 s on 16 vCPUs (AMD EPYC).", "r²SCAN relaxation in our DFT code (94 atoms): 158 s on 16 vCPUs (Intel Xeon).", "r²SCAN single point in our DFT code (94 atoms): 1,124 s on 16 vCPUs (Intel Xeon)."]}